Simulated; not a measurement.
{"formula": "TlYBeF6", "space_group": "P2_1/m", "property": "relaxed structure and formation energy", "method": {"name": "r²SCAN", "program": "our DFT code", "known_error": "On oxides and halides in our tests, it missed measured formation enthalpies by 0.07 eV per atom and volumes by 1% on average. Its competing phases and elements may have used any of our builds. Put on one zero, their energies agreed within 0.13 meV per atom in nine of ten, but about one magnetic run in fifty ended in another state."}, "notes": ["A learned potential took the relaxation's first steps, and DFT finished it. No distortion of lower symmetry was looked for, except any that an order of spins or orbitals brings, so the crystal may be unstable against one.", "The values with spin–orbit coupling rest on a further run, with no atom moved. All the others leave it out. In our tests on six compounds, our DFT code and VASP differed by 0.01 eV per atom on average in the coupling's effect on the formation energy.", "The hull is built from a list of measured and predicted phases of these elements, in the same method. Most of those were relaxed by a learned potential and then loosely by DFT, which in a few left the potential's cell as it was.", "In our tests the cohesive energies of 22 transition metals missed by 0.4 eV per atom on average, and a compound carries its elements' errors in proportion.", "Without spin–orbit coupling, which lowers free atoms of Tl, Pb, Bi and Po, the cohesive energy is too high.", "A label such as F1 counts that element's sites, in the structure's order.", "Our list of phases has no other structure of this formula, so none was compared.", "The gap of a halide in r²SCAN is typically 25 to 35% too narrow, by our tests.", "With spin–orbit coupling a gap in r²SCAN is usually too narrow, so it needn't be nearer the real one than the gap without."], "structure": {"cell": {"a": 6.454, "b": 5.846, "c": 7.205, "beta": 113.86}, "sites": [["Tl", "2e", 0.0796, 0.25, 0.206], ["Y", "2e", 0.3911, 0.25, 0.8174], ["Be", "2e", 0.7688, 0.25, 0.5357], ["F", "2e", 0.5763, 0.25, 0.6089], ["F", "2e", 0.999, 0.25, 0.7256], ["F", "4f", 0.2441, 0.5367, 0.5964], ["F", "4f", 0.3203, 0.5018, 0.0267]], "relaxed_in": "r²SCAN", "before_relaxation": {"source": "a guess, made by putting other elements into another crystal's structure, and relaxing or resizing it with learned potentials", "space_group": "P2_1/m", "cell": {"a": 6.465, "b": 5.839, "c": 7.196, "beta": 113.83}, "sites": [["Tl", "2e", 0.0747, 0.25, 0.2034], ["Y", "2e", 0.3906, 0.25, 0.8175], ["Be", "2e", 0.7692, 0.25, 0.5367], ["F", "2e", 0.5746, 0.25, 0.6071], ["F", "2e", 0.9985, 0.25, 0.7283], ["F", "4f", 0.2416, 0.5358, 0.5948], ["F", "4f", 0.3203, 0.5017, 0.0281]]}}, "values": {"formation_energy_eV_per_atom": -3.628, "energy_above_hull_meV_per_atom": 0, "cohesive_energy_eV_per_atom": 5.32, "band_gap_eV": 5.95, "gap_is_direct": false, "least_direct_gap_eV": 6.14, "density_g_per_cm3": 5.56, "volume_Å3_per_atom": 13.81, "magnetic_order": "none", "formation_energy_with_spin_orbit_eV_per_atom": -3.605, "band_gap_with_spin_orbit_eV": 5.58, "least_direct_gap_with_spin_orbit_eV": 5.77, "dimensions_of_bonding": 3, "is_polar": false, "nearest_neighbours_Å": {"Be–F": 1.53, "Y–F": 2.24, "Tl–F": 2.81}, "neighbours": {"Tl": "12 F at 2.81 to 3.34 Å [2 more F at 3.59 Å]", "Y": "8 F at 2.24 to 2.34 Å", "Be": "4 F (1 at 1.53, 2 at 1.55 and 1 at 1.56 Å) [BeF₄ tetrahedron]", "F1": "1 Be at 1.53 Å, 1 Y at 2.27 Å and 1 Tl at 3.34 Å", "F2": "1 Be at 1.56 Å, 1 Y at 2.34 Å and 3 Tl (2 at 3.04 and 1 at 3.29 Å)", "F3": "1 Be at 1.55 Å, 1 Y at 2.24 Å and 2 Tl at 3.07 and 3.22 Å", "F4": "2 Y at 2.27 and 2.28 Å (113° apart) and 2 Tl at 2.81 and 2.84 Å"}, "shortest_distances_of_other_pairs_Å": {"Tl–Be": 3.39, "Y–Be": 3.7, "Y–Y": 3.8, "Tl–Tl": 3.99}, "lowest_mixture_of_other_formulas": [{"formula": "TlBeF3", "space_group": "Pnma", "share_of_atoms": 0.556, "formation_energy_eV_per_atom": -2.912, "structure_is_from": "Alexandria"}, {"formula": "YF3", "space_group": "Pnma", "share_of_atoms": 0.444, "formation_energy_eV_per_atom": -4.486, "structure_is_from": "the Materials Project"}], "energy_above_that_mixture_meV_per_atom": -16}, "notes_on_the_results": {"notes": ["Through its 12 F, Tl shares faces with 2 Tl and 4 Y, edges with 2 Tl, 1 Y and 3 Be, and corners with 2 Tl, 2 Y and 2 Be. Through its 8 F, Y shares faces with 4 Tl, edges with 1 Tl and 2 Y, and corners with 2 Tl and 4 Be. Through its 4 F, Be shares edges with 3 Tl, and corners with 2 Tl and 4 Y.", "The formation energy is relative to hcp Tl, hcp Y (ferromagnetic in r²SCAN, unlike the real metal; the moments lower that metal by about 40 meV per Y atom), hcp Be and F₂ molecules.", "The relaxed crystal is itself among the listed phases, one built by analogy with a form of RbYBeF₆.", "No moments survive from a start with parallel spins.", "The band gap is indirect, from the zone-boundary point k = (0.5, 0.5, −0.5) to a point near k = (0, 0.42, 0.5). The least direct gap lies at a point near k = (0, 0.42, 0.5). Here k is in the reciprocal axes of the conventional cell."]}, "run_times": {"relaxation_and_ground_state": ["The learned potential PET-MAD, first guess at the structure, which DFT may not use (18 atoms): 13 s on 4 vCPUs (AMD EPYC).", "Our DFT code, r²SCAN single point, 2 runs (18 atoms): 9 s (30 k-points) and 19 s (36 k-points, spin-polarised) on 4 vCPUs (Intel Xeon).", "Our DFT code, r²SCAN relaxation, 2 runs (18 atoms): 12 s (36 k-points, 6 steps) and 16 s (150 k-points, 2 steps) on 16 vCPUs (Intel Xeon).", "Our DFT code, r²SCAN single point with band energies (18 atoms, 36 k-points, bands at 115 k-points): 12 s on 16 vCPUs (Intel Xeon).", "Our DFT code, r²SCAN single point with band energies, 2 runs (18 atoms, 36 k-points): 13 s (bands at 17 k-points) and 25 s (bands at 27 k-points) on 4 vCPUs (Intel Xeon).", "Our DFT code, r²SCAN+SOC single point with band energies, 2 runs (18 atoms, 30 k-points): 15 s (bands at 14 k-points) and 20 s (with a search for the band edges over many further k-points) on 16 vCPUs.", "Together these used 25 vCPU-minutes."]}}